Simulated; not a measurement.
{"formula": "MgS", "space_group": "F-43m", "property": "surface energy and band edges", "of": {"face": "(2 1 0)", "terminations": ["half a plane of S, with Mg at 0.63 Å beneath it as cut", "half a plane of S, with Mg at 0.63 Å beneath it as cut"]}, "method": {"name": "r²SCAN on a slab, with HSE06 for the band edges that are marked so", "program": "dft", "known_error": "In our tests on ten faces, ionisation energies were on average 0.4 eV off in HSE06 and 0.8 in r²SCAN, and up to 1.1 and 1.7 too low (MgO), and seven faces' affinities 0.3 and 0.4 eV off on average, and up to 0.9 and 1.2; the surface energy is untested."}, "notes": ["The band edges are the crystal's own, and leave out the face's states in the gap, which either side may hold.", "The cut leaves half of one plane on each side, and a face that ends in a whole plane can have very different values.", "The cut breaks 11.2 Mg–S (2.45 Å) bonds per nm², for the two new faces together.", "The slab's two sides end in the same planes, but their atoms may lie differently, so its energy and stress are their means, and any pair of numbers has one for each.", "The slab is bare and stoichiometric. A learned potential (PET-OMat) chose its cut and starting positions, from which r²SCAN relaxed it, with its middle held. A reconstruction may have been missed.", "The remaining notes are on the crystal's structure and ground state.", "The gap in r²SCAN is typically 20 to 30% too narrow, by our tests."], "caution": "Some of these results are doubtful; see the notes after them.", "values": {"mean_surface_energy_J_per_m2": 0.91, "ionisation_energy_eV": [6.99, 6.94], "electron_affinity_eV": [2.85, 2.8], "ionisation_energy_hse06_eV": [7.38, 7.34], "electron_affinity_hse06_eV": [2.86, 2.81], "filled_surface_states_above_valence_top_eV": 0.76, "empty_surface_states_below_conduction_bottom_eV": 0.21, "mean_tensile_surface_stress_averaged_over_directions_N_per_m": 0.6, "outer_atoms_move_out_from_slab_middle_A": [{"S": 0.12}, {"S": -0.05}]}, "structure": {"cell": {"a": 5.663}, "sites": [["Mg", "4a", 0, 0, 0], ["S", "4c", 0.25, 0.25, 0.25]], "relaxed_in": "r²SCAN", "starting_structure": "a calculated one from the Open Quantum Materials Database", "slab": {"atoms": 64, "thickness_A": 20.3, "surface_cell": {"a": 6.94, "b": 10.59, "gamma": 102.6}}}, "ground_state": {"method": "r²SCAN", "program": "dft", "energy_above_hull_meV_per_atom": 31, "magnetic_order": "none"}, "notes_on_the_results": {"notes": ["Relaxing forms new Mg–S bonds of 2.48 Å in place of severed ones.", "It moves Mg atoms by up to 2.5 Å, so the values are of a face that has rearranged, and may no longer end as it was cut.", "Another cut of this face gives 0.93 J/m², as the mean of its two sides.", "The remaining notes are on the crystal's structure and ground state.", "The crystal lies 31 meV per atom above another structure of this formula, a measured one (COD 9008672) in space group Fm-3m."]}, "run_times": {"this_property": ["The learned potential PET-OMat, screening and relaxations of candidate slabs, 4 runs (at most 128 atoms): from 20 s (1 face) to 65 s (7 faces) on 16 vCPUs (AMD EPYC), summing to 3.1 min.", "r²SCAN relaxation in a fixed cell (16 atoms, 12 k-points, cell with vacuum, 3 steps): 16 s on 4 vCPUs (Intel Xeon 6975P-C).", "r²SCAN relaxation in a fixed cell, 7 runs (cell with vacuum): from 7 s (32 atoms, 9 k-points, 2 steps) to 45 s (64 atoms, 6 k-points, 6 steps) on 16 vCPUs (AMD EPYC), summing to 2.8 min.", "r²SCAN single point, 10 runs: from 3 s (2 atoms, 240 k-points) to 23 s (32 atoms, 16 k-points, cell with vacuum) on 4 vCPUs, summing to 2.0 min.", "r²SCAN single point, 14 runs: from 12 s (2 atoms, 4,900 k-points) to 2.5 min (64 atoms, 48 k-points, cell with vacuum) on 16 vCPUs, summing to 10 min.", "r²SCAN single point with band energies, 4 runs (cell with vacuum): from 14 s (32 atoms, 16 k-points, bands at 17 k-points) to 1.7 min (64 atoms, 6 k-points, bands at 17 k-points) on 16 vCPUs, summing to 3.6 min.", "r²SCAN single point with band energies (2 atoms, 5×5×5 k-mesh, bands at 1 k-point): 4 s on 4 vCPUs (AMD EPYC).", "HSE06 single point with band energies (2 atoms, 5×5×5 k-mesh, bands at 2 k-points): 4 s on 16 vCPUs (AMD EPYC).", "HSE06 single point, 4 runs (cell with vacuum): from 52 s (16 atoms, 9 k-points) to 7.0 min (48 atoms, 4 k-points) on 16 vCPUs, summing to 16 min.", "Together these used 9.7 vCPU-hours.", "These runs were for 5 cuts of its faces together."]}}